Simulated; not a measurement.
{"formula": "Rb4Pu3HfS8", "space_group": "R-3m", "property": "band gap", "method": {"name": "HSE06, without phonons or spin–orbit coupling", "program": "dft", "known_error": "In our tests HSE06 left no gap in two magnets that are measured to have one of about 1 eV or more."}, "notes": ["The calculation keeps the crystal's symmetry, so it could miss a gap that needs orbitals or charges to order, or atoms to pair.", "The remaining notes are on the crystal's structure and ground state.", "A partly filled 5f shell has several states in r²SCAN, and a calculation can end in one that is up to 0.1 eV per atom above the lowest, with another gap and another ranking of the magnetic orders. In our tests, r²SCAN's volumes for metals with moments on plutonium ran from 6% too small to 10% too large.", "The ground state's moments on plutonium are the spins alone, without the orbital moments that spin–orbit coupling brings. The real moments on plutonium, and their order, may be quite different, and in many such metals they vanish.", "DFT can miss strong correlation in the 5f bands of plutonium, so the real states at the Fermi level may be quite different.", "r²SCAN+rVV10 can give a metal moments that are too large, or that the real one lacks, and can choose the wrong order."], "caution": "The crystal's structure or ground state is in some doubt; see the notes after the results.", "values": {"band_gap_eV": 0.0}, "structure": {"cell": {"a": 8.142, "c": 22.721}, "sites": [["Rb", "3a", 0, 0, 0], ["Rb", "9e", 0.5, 0, 0], ["Pu", "9d", 0.5, 0, 0.5], ["Hf", "3b", 0, 0, 0.5], ["S", "6c", 0, 0, 0.2337], ["S", "18h", 0.154, 0.846, 0.5633]], "relaxed_in": "r²SCAN+rVV10", "starting_structure": "a calculated one from the Alexandria database"}, "ground_state": {"method": "r²SCAN+rVV10", "program": "dft", "energy_above_hull_meV_per_atom": 16, "band_gap_eV": 0.0, "band_gap_with_spin_orbit_eV": 0.0, "magnetic_order": "ferromagnetic", "kind_of_order_is_decided_in_this_method": false}, "notes_on_the_results": {"notes": ["It isn't counted as a half-metal in HSE06: the minority spin has a gap of 3.48 eV, but the Fermi level lies at or beyond its upper edge.", "The remaining notes are on the crystal's structure and ground state.", "The magnetic order is undecided, since the lowest states are too close to rank with confidence.", "Spin–orbit coupling takes the ground state's density of states at the Fermi level from 0.53 to 0.79 per eV per atom. So large a change may come from a sharp peak, and is then unreliable."]}, "run_times": {"this_property": ["HSE06 single point with band energies (16 atoms, 50 k-points, bands at 9 k-points, spin-polarised): 36 min on 16 vCPUs (Intel Xeon).", "HSE06 single point with band energies (16 atoms, 50 k-points, bands at 9 k-points, spin-polarised): 9.9 min on 32 vCPUs (Intel Xeon).", "PBEsol+U single point, 3 runs (16 atoms, 9 k-points, spin-polarised): 17 to 40 s each on 4 vCPUs (Intel Xeon), summing to 81 s.", "PBEsol+U search for the lowest filling of the orbitals (16 atoms, 9 k-points, spin-polarised, light settings): 3.5 min on 4 vCPUs (Intel Xeon).", "Together these used 15 vCPU-hours."]}}